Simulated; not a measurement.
{"formula": "YPdPt4", "space_group": "P-6m2", "property": "relaxed structure and formation energy", "method": {"name": "r²SCAN", "program": "our DFT code", "known_error": "On alloys and other crystals with few anions or none in our tests, it missed measured formation enthalpies by 0.05 eV per atom and volumes by 1.5% on average. Its competing phases and elements may have used any of our builds. Put on one zero, their energies agreed within 0.13 meV per atom in nine of ten, but about one magnetic run in fifty ended in another state."}, "notes": ["A learned potential took the relaxation's first steps, and DFT finished it. No distortion of lower symmetry was looked for, except any that an order of spins or orbitals brings, so the crystal may be unstable against one.", "The values with spin–orbit coupling rest on a further run, with no atom moved. All the others leave it out. In our tests on six compounds, our DFT code and VASP differed by 0.01 eV per atom on average in the coupling's effect on the formation energy.", "The hull is built from a list of measured and predicted phases of these elements, in the same method. Most of those were relaxed by a learned potential and then loosely by DFT, which in a few left the potential's cell as it was.", "In our tests the cohesive energies of 22 transition metals missed by 0.4 eV per atom on average, and a compound carries its elements' errors in proportion.", "The states at the Fermi level are averaged over about 0.1 eV.", "A label such as Pt1 counts that element's sites, in the structure's order.", "The formation energy is relative to hcp Y (ferromagnetic in r²SCAN, unlike the real metal; the moments lower that metal by about 40 meV per Y atom), fcc Pd (ferromagnetic in r²SCAN, unlike the real metal; the moments lower that metal by about 10 meV per Pd atom) and fcc Pt."], "caution": "Some of these results are doubtful; see the notes after them.", "values": {"formation_energy_eV_per_atom": -0.716, "energy_above_hull_meV_per_atom": 40, "cohesive_energy_eV_per_atom": 5.87, "band_gap_eV": 0.0, "states_at_fermi_level_per_eV_per_atom": 0.67, "unenhanced_sommerfeld_coefficient_mJ_per_K2_per_mol_of_atoms": 1.57, "density_g_per_cm3": 15.04, "volume_Å3_per_atom": 17.95, "magnetic_order": "none", "formation_energy_with_spin_orbit_eV_per_atom": -0.701, "band_gap_with_spin_orbit_eV": 0.0, "states_at_fermi_level_with_spin_orbit_per_eV_per_atom": 0.7, "dimensions_of_bonding": 3, "is_polar": false, "nearest_neighbours_Å": {"Pt–Pt": 2.64, "Pd–Pt": 2.69, "Y–Pd": 3.06}, "neighbours": {"Y": "3 Pd at 3.06 Å and 15 Pt (3 at 3.06 and 12 at 3.45 Å)", "Pd": "9 Pt (6 at 2.69 and 3 at 3.06 Å) and 3 Y at 3.06 Å", "Pt1": "6 Pt at 2.70 Å, 3 Y at 3.06 Å and 3 Pd at 3.06 Å", "Pt2": "6 Pt (2 at 2.64, 2 at 2.65 and 2 at 2.70 Å), 2 Pd at 2.69 Å and 4 Y at 3.45 Å [icosahedron]"}, "lowest_mixture_of_other_formulas": [{"formula": "YPt5", "space_group": "P6/mmm", "share_of_atoms": 0.429, "formation_energy_eV_per_atom": -0.741, "structure_is_by_analogy": true}, {"formula": "YPt3", "space_group": "Pm-3m", "share_of_atoms": 0.381, "formation_energy_eV_per_atom": -1.057, "structure_is_from": "the Materials Project"}, {"formula": "Pd7Pt", "space_group": "Fm-3m", "share_of_atoms": 0.191, "formation_energy_eV_per_atom": -0.015, "structure_is_from": "Alexandria"}], "energy_above_that_mixture_meV_per_atom": 7}, "structure": {"cell": {"a": 5.293, "c": 4.44}, "sites": [["Y", "1a", 0, 0, 0], ["Pd", "1c", "1/3", "2/3", 0], ["Pt", "1e", "2/3", "1/3", 0], ["Pt", "3k", 0.4996, 0.5004, 0.5]], "relaxed_in": "r²SCAN", "before_relaxation": {"source": "a guess, made by putting other elements into another crystal's structure, and relaxing or resizing it with learned potentials", "space_group": "P-6m2", "cell": {"a": 5.311, "c": 4.438}, "sites": [["Y", "1a", 0, 0, 0], ["Pd", "1c", "1/3", "2/3", 0], ["Pt", "1e", "2/3", "1/3", 0], ["Pt", "3k", 0.4996, 0.5004, 0.5]]}}, "notes_on_the_results": {"notes": ["The crystal lies 40 meV per atom above another structure of this formula, one from OQMD in space group F-43m. That structure has a formation energy of −0.756 eV per atom and 17.5 Å³ per atom, and is listed with 6 atoms in its primitive cell. On its own mesh of k-points, that structure's gap is zero in r²SCAN.", "The relaxed crystal is itself among the listed phases, one built by analogy with a form of CePdPt₄.", "No lower state came from starting with parallel or opposed spins."]}, "run_times": {"relaxation_and_ground_state": ["The learned potential PET-MAD, first guess at the structure, which DFT may not use (6 atoms): 11 s on 4 vCPUs (AMD EPYC).", "Our DFT code, r²SCAN single point, 13 runs: from 6 s (6 atoms, 392 k-points, light settings) to 40 s (12 atoms, 192 k-points, spin-polarised, light settings) on 4 vCPUs (AMD EPYC), summing to 3.6 min.", "Our DFT code, r²SCAN relaxation (6 atoms, 441 k-points, 5 steps): 13 s on 4 vCPUs (AMD EPYC).", "Our DFT code, r²SCAN relaxation (6 atoms, 1,100 k-points, 4 steps): 10 s on 16 vCPUs (AMD EPYC).", "Our DFT code, r²SCAN single point with band energies (6 atoms, 576 k-points, bands at 182 k-points): 20 s on 4 vCPUs (AMD EPYC).", "Our DFT code, r²SCAN single point with density of states (6 atoms, 252 k-points, 2,016-point k-mesh for the density of states): 12 s on 4 vCPUs (AMD EPYC).", "Our DFT code, r²SCAN+SOC single point with density of states (6 atoms, 252 k-points, 2,016-point k-mesh for the density of states): 18 s on 16 vCPUs (Intel Xeon).", "Together these used 26 vCPU-minutes."]}}